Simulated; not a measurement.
{"formula": "NiInBi", "space_group": "F-43m", "property": "relaxed structure and formation energy", "method": {"name": "r²SCAN", "program": "dft", "known_error": "On compounds other than oxides and halides in our tests, it missed measured formation enthalpies by 0.06 eV per atom and volumes by 1.6% on average. Its competing phases and elements may have used any of our builds. Put on one zero, their energies agreed within 0.13 meV per atom in nine of ten, but about one magnetic run in fifty ended in another state."}, "notes": ["A learned potential took the relaxation's first steps, and DFT finished it. No distortion of lower symmetry was looked for, except any that an order of spins or orbitals brings, so the crystal may be unstable against one.", "The values with spin–orbit coupling rest on a further run, with no atom moved. All the others leave it out. In our tests on four compounds of Pb, formation energies lay 0.12 eV per atom below measured enthalpies on average without the coupling, and 0.03 below with it.", "The hull is built from a list of measured and predicted phases of these elements, in the same method. Most of those were relaxed by a learned potential and then loosely by DFT, which in a few left the potential's cell as it was.", "In our tests the cohesive energies of 22 transition metals missed by 0.4 eV per atom on average, and a compound carries its elements' errors in proportion.", "Without spin–orbit coupling, which lowers free atoms of Tl, Pb, Bi and Po, the cohesive energy is too high.", "The states at the Fermi level are averaged over about 0.1 eV.", "Our list of phases has no other structure of this formula, so none was compared."], "values": {"formation_energy_eV_per_atom": -0.035, "energy_above_hull_meV_per_atom": 114, "cohesive_energy_eV_per_atom": 3.15, "band_gap_eV": 0.0, "states_at_fermi_level_per_eV_per_atom": 0.39, "unenhanced_sommerfeld_coefficient_mJ_per_K2_per_mol_of_atoms": 0.91, "density_g_per_cm3": 9.78, "volume_Å3_per_atom": 21.65, "magnetic_order": "none", "formation_energy_with_spin_orbit_eV_per_atom": -0.002, "band_gap_with_spin_orbit_eV": 0.0, "states_at_fermi_level_with_spin_orbit_per_eV_per_atom": 0.41, "dimensions_of_bonding": 3, "is_polar": false, "nearest_neighbours_Å": {"Ni–Bi": 2.76, "Ni–In": 2.76}, "neighbours": {"Ni": "4 Bi at 2.76 Å and 4 In at 2.76 Å", "In": "4 Ni at 2.76 Å and 6 Bi at 3.19 Å", "Bi": "4 Ni at 2.76 Å and 6 In at 3.19 Å"}, "lowest_mixture_of_other_formulas": [{"formula": "NiIn", "space_group": "P6/mmm", "share_of_atoms": 0.667, "formation_energy_eV_per_atom": -0.222, "structure_is_from": "the Materials Project"}, {"formula": "Bi", "share_of_atoms": 0.333}], "energy_above_that_mixture_meV_per_atom": 114}, "structure": {"cell": {"a": 6.381}, "sites": [["Ni", "4a", 0, 0, 0], ["In", "4c", 0.25, 0.25, 0.25], ["Bi", "4d", 0.75, 0.75, 0.75]], "relaxed_in": "r²SCAN", "before_relaxation": {"source": "a calculated one from the Open Quantum Materials Database", "space_group": "F-43m", "cell": {"a": 6.456}, "sites": [["Ni", "4a", 0, 0, 0], ["In", "4c", 0.25, 0.25, 0.25], ["Bi", "4d", 0.75, 0.75, 0.75]]}}, "notes_on_the_results": {"notes": ["The formation energy is relative to ferromagnetic fcc Ni, tetragonal In and rhombohedral Bi.", "No lower state came from starting with parallel spins."]}, "run_times": {"relaxation_and_ground_state": ["The learned potential PET-OMat, first guess at the structure, which DFT may not use (3 atoms): 8 s on 4 vCPUs (Intel Xeon).", "r²SCAN single point, 4 runs (3 atoms): from 7 s to 10 s (both of those: 8×8×8 k-mesh, spin-polarised, light settings) on 4 vCPUs (Intel Xeon), summing to 33 s.", "r²SCAN relaxation, 2 runs (3 atoms, 4 steps): 6 s (8×8×8 k-mesh) and 26 s (15×15×15 k-mesh) on 4 vCPUs (Intel Xeon).", "r²SCAN single point with band energies (3 atoms, 9×9×9 k-mesh, bands at 132 k-points): 13 s on 4 vCPUs (Intel Xeon).", "r²SCAN single point with density of states (3 atoms, 13×13×13 k-mesh): 19 s on 4 vCPUs (Intel Xeon).", "r²SCAN+SOC single point with density of states (3 atoms, 13×13×13 k-mesh): 13 s on 16 vCPUs (Intel Xeon).", "Together these used 10 vCPU-minutes."]}}